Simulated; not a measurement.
{"formula": "Ag2MnInSe4", "space_group": "I-4", "property": "lattice thermal conductivity", "of": {"temperature_K": 300}, "method": {"name": "the phonons' Boltzmann equation with three-phonon, four-phonon and isotope scattering but none by electrons or spins, and wave-like tunnelling between branches, on forces from r²SCAN+rVV10", "program": "The DFT code, phono3py 4.13 and FourPhonon 1.3, with our own scripts for the force constants", "known_error": "In our test on six metals, against the lattice's part in published calculations that have the electrons' scattering, three came within 15% and three were about 2 to 4 times too high, and four carbides and nitrides that we checked for their high values were 4 to 9 times too high."}, "notes": ["The crystal is taken as perfectly ordered, and any mixing of its elements on one kind of site, as in a solid solution, would usually lower the conductivity, and greatly if their masses differ widely.", "The conductivity is a mean over directions, for the perfect lattice as it is at 0 K, whether or not that survives to this temperature.", "The force constants were fitted to the forces in 178 randomly displaced supercells, without the long-range forces of Born charges, which need a gap.", "The forces are those of the ferromagnetic state that was calculated, at 0 K. Heat that the spins carry is left out, and so is their scattering of phonons. That scattering would lower the lattice's part, above all where the spins are disordered.", "The strongest bonds set the cubic forces' share, which says little of a loosely held atom.", "The carriers' medians are weighted by the heat that each mode carries, and that of the free path needn't be the product of the other two. These medians follow whichever modes still carry the heat, so more scattering can raise them.", "Branches are counted from the lowest at each wavevector.", "The phonons' mesh has 1,210 wavevectors, and a listed mode's share of the heat is that of all its equivalent wavevectors together. The modes nearest Γ also stand for the longer waves that the mesh misses, so their shares, and those of the lowest frequencies, depend on the mesh. The four-phonon rates are sampled at random, so the lifetime and share of a mode that is scattered mostly that way can be far off.", "Tunnelling between branches is in the conductivity, and is left out of the shares of the heat and of the medians.", "An element's sites are numbered in the order in which the structure lists them.", "The heat capacity and the diffusivity too are the vibrations' alone.", "The supercells' electrons are smeared by 0.2 eV, which weakens any anomaly that comes from the Fermi surface.", "Wavevectors q are in the reciprocal axes of the conventional cell.", "The remaining notes are on the crystal's structure and ground state.", "Without a U, r²SCAN+rVV10 can turn an insulating sulfide or selenide with moments into a metal, as r²SCAN did GaV₄S₈ in our tests, though most such metals had no gap in HSE06 either.", "r²SCAN+rVV10 can give a metal moments that are too large, or that the real one lacks, and can choose the wrong order."], "caution": "Some of these results are doubtful; see the notes after them.", "values": {"conductivity_W_per_m_K": 0.9, "conductivity_by_axis_W_per_m_K": {"a": 0.9, "b": 0.9, "c": 0.91}, "isotopically_pure_conductivity_W_per_m_K": 0.9, "conductivity_in_100_nm_grains_W_per_m_K": 0.68, "conductivity_by_axis_within_one_100_nm_grain_W_per_m_K": {"a": 0.7, "b": 0.7, "c": 0.66}, "frequency_below_which_heat_is_carried_in_100_nm_grains_cm-1": {"50%": 25, "90%": 83}, "percent_of_heat_by_the_lowest_three_branches_in_100_nm_grains": 61, "lattice_thermal_diffusivity_mm2_per_s": 0.59, "isochoric_heat_capacity_MJ_per_m3_K": 1.53, "heat_carriers": {"median_free_path_nm": 21, "median_speed_km_per_s": 1.3, "median_lifetime_ps": 17, "percent_of_heat_capacity_that_carries_half_the_heat": 0.85}, "frequency_below_which_heat_is_carried_cm-1": {"50%": 20, "90%": 76}, "percent_of_heat_by_frequency_cm-1": {"0 to 10": 14, "10 to 20": 36, "20 to 30": 18, "30 to 40": 8, "40 to 50": 5, "50 to 60": 4, "60 to 70": 2, "70 to 80": 4, "80 to 90": 4, "over 90": 5}, "percent_of_heat_by_branch": {"1": 30, "2": 28, "3": 12, "4": 1, "5": 8, "6": 3, "7 to 24": 18}, "modes_that_carry_the_most_heat": [{"branch": 2, "at": "q = (1/11, 0, 0)", "equivalent_wavevectors": 4, "frequency_cm-1": 8, "speed_km_per_s": 1.6, "lifetime_ps": 140, "percent_of_heat": 5.1}, {"branch": 3, "at": "q = (0, 0, 1/5)", "equivalent_wavevectors": 2, "frequency_cm-1": 19, "speed_km_per_s": 3.2, "lifetime_ps": 54, "percent_of_heat": 4.6}, {"branch": 2, "at": "q = (1/11, 0, 1/5)", "equivalent_wavevectors": 8, "frequency_cm-1": 12, "speed_km_per_s": 1.5, "lifetime_ps": 52, "percent_of_heat": 3.1}, {"branch": 3, "at": "q = (1/11, 0, 0)", "equivalent_wavevectors": 4, "frequency_cm-1": 17, "speed_km_per_s": 3.3, "lifetime_ps": 18, "percent_of_heat": 2.9}, {"branch": 1, "at": "q = (1/11, 0, 1/5)", "equivalent_wavevectors": 8, "frequency_cm-1": 7, "speed_km_per_s": 0.96, "lifetime_ps": 110, "percent_of_heat": 2.8}, {"branch": 1, "at": "q = (1/11, 0, 0)", "equivalent_wavevectors": 4, "frequency_cm-1": 8, "speed_km_per_s": 1.5, "lifetime_ps": 80, "percent_of_heat": 2.5}, {"branch": 1, "at": "q = (1/11, 1/11, 1/5)", "equivalent_wavevectors": 8, "frequency_cm-1": 10, "speed_km_per_s": 1.2, "lifetime_ps": 71, "percent_of_heat": 2.3}, {"branch": 2, "at": "q = (1/11, 1/11, 1/5)", "equivalent_wavevectors": 8, "frequency_cm-1": 11, "speed_km_per_s": 1.3, "lifetime_ps": 48, "percent_of_heat": 1.9}], "heat_capacity_weighted_anharmonic_linewidth_percent_of_frequency": 5.4, "cubic_forces_at_classical_thermal_displacements_percent_of_harmonic": 26, "four_phonon_percent_of_heat_carrying_phonons_scattering": 35, "tunnelling_percent_of_conductivity": 11}, "structure": {"cell": {"a": 6.005, "c": 11.556}, "sites": [["Ag", "2a", 0, 0, 0], ["Ag", "2c", 0, 0.5, 0.25], ["Mn", "2b", 0, 0, 0.5], ["In", "2d", 0, 0.5, 0.75], ["Se", "8g", 0.2385, 0.2404, 0.6201]], "relaxed_in": "r²SCAN+rVV10", "starting_structure": "a calculated one from the Alexandria database"}, "ground_state": {"method": "r²SCAN+rVV10", "program": "dft", "energy_above_hull_meV_per_atom": 57, "magnetic_order": "ferromagnetic"}, "notes_on_the_results": {"notes": ["Its phonons live so long that scattering by electrons, which is left out, may well dominate. So the conductivity may be several times too high, and fall too fast with temperature.", "In r²SCAN+rVV10 the crystal has no gap, or one of under 0.1 eV. Heat that electrons carry, which is most of a good metal's, is left out, and so is their scattering of phonons. In our test, InAs, InSb and black phosphorus, whose calculated gaps are under 0.1 eV, came within 13% of their measured conductivities. Cu, TiC and θ-TaN came within 15% of the lattice's part in published calculations that have that scattering, but W was 4 times as high. Al was about 2 to 3.5 times as high as published even without it. TiN, HfN, TaC and NbC, which were checked for their high values, were 4 to 9 times as high as published lattice parts.", "The conductivity would be 64% higher without four-phonon scattering, and 1% lower in the relaxation-time approximation.", "Our own correction for the longest sound waves, which phono3py's mesh samples poorly, gives 12% of the conductivity.", "The grains' walls are taken to scatter every phonon. The conductivity in grains includes 0.10 W/(m K) of tunnelling, which was calculated again with the walls' scattering added to the modes' widths. The values by axis within one grain include tunnelling.", "Tunnelling isn't calculated again for the mean values without four-phonon scattering and with one isotope of each element, but is held at 0.10 W/(m K).", "By the fitted force constants, the lowest optical mode at Γ is 30 cm⁻¹, moving the atoms mostly perpendicular to c, with 62% of its kinetic energy on Ag (31% on Ag2 and 31% on Ag1) and 32% on Se; and the lowest mode of the waves that double the cell, at q = (1/2, 0, 1/2), is 25 cm⁻¹, with 38% of its kinetic energy on Ag (31% on Ag1), 38% on Se and 18% on In. Under 40 cm⁻¹ the fit can be off by tens of cm⁻¹, and can hide a weak instability. A mode can be low because its atoms are heavy, so these shares needn't show which atom is held most loosely.", "At 300 K its phonons are strongly damped. Heat then also shifts their frequencies, which is left out, and can change the value by a third or more.", "A separate calculation of its harmonic spectrum, by frozen waves, found no imaginary mode at its own wavevectors.", "The remaining notes are on the crystal's structure and ground state.", "The Mn ions lie on a symmetry axis and, by a rough count from the net moment, may have their d level partly filled. Uniform strains that split it led to no clearly lower state, but no run started from a Jahn–Teller distortion that alternates from ion to ion. So r²SCAN+rVV10 could have missed a gap that needs such a distortion, or an order of the orbitals or charges."]}, "run_times": {"this_property": ["Drawing of randomly displaced supercells: 1 s on 4 vCPUs (AMD EPYC).", "r²SCAN+rVV10 single point, 182 runs (spin-polarised): from 20 s (24 atoms, 32 k-points) to 3.8 min (40 atoms, 24 k-points) on 16 vCPUs, summing to 3.6 h.", "phono3py and FourPhonon, phonon Boltzmann transport with three-phonon scattering and randomly sampled four-phonon processes, after a fit of force constants to given forces (8 atoms, 1,210 three-phonon q-points): 2.1 min on 16 vCPUs (Intel Xeon).", "Together these used 58 vCPU-hours."]}}